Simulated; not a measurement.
{"series": "The Σ35 (513)[11-2] symmetric tilt boundary in fcc crystals", "what_changes": "the crystal", "about": "These values are gathered from the members' own records, and the series may have further members that aren't given here. A pair of members is compared in the methods that have both. The methods disagree on it if two put it in opposite orders, each by more than any stated margin, and it's otherwise too close to tell if one is within that margin. Signs are counted likewise. A percentage is null where the mean size is within the margin. Agreement between methods doesn't show that they're right.", "quantities": [{"quantity": "the boundary's energy, in J/m²", "methods_and_checks": [{"for": ["Ag", "Al", "Au", "Cu", "Ir", "Rh"], "about": "DFT at 0 K in the DFT code, on the lowest form that a search with potentials found, but for any that was set aside. r²SCAN relaxed it, and PBEsol and RPBE are single points, scaled to their own bulk volumes. The parted faces keep the boundary's repeat, with no larger reconstruction, and may keep part of the boundary. This sort missed its lab check, of clean boundaries in metals. The median of three of our higher-energy boundaries stood for a polycrystal. The energies were measured hot, and ours are at 0 K. Works of separation are unchecked."}, {"for": ["Ni", "Pd", "Pt"], "about": "DFT at 0 K in the DFT code, on the lowest form that a search with potentials found, but for any that was set aside. The parted faces keep the boundary's repeat, with no larger reconstruction, and may keep part of the boundary. This sort missed its lab check, of clean boundaries in metals. The median of three of our higher-energy boundaries stood for a polycrystal. The energies were measured hot, and ours are at 0 K. Works of separation are unchecked."}], "members": [{"member": "Ag", "r²SCAN": 0.457, "PBEsol": 0.548, "RPBE": 0.358}, {"member": "Al", "r²SCAN": 0.581, "PBEsol": 0.481, "RPBE": 0.429}, {"member": "Au", "r²SCAN": 0.399, "PBEsol": 0.531, "RPBE": 0.32}, {"member": "Cu", "r²SCAN": 0.798, "PBEsol": 0.828, "RPBE": 0.644}, {"member": "Ir", "r²SCAN": 1.643, "PBEsol": 1.777, "RPBE": 1.489}, {"member": "Ni"}, {"member": "Pd"}, {"member": "Pt"}, {"member": "Rh", "r²SCAN": 1.358, "PBEsol": 1.496, "RPBE": 1.213}]}, {"quantity": "the work of separation, in J/m²", "methods_and_checks": [{"for": ["Ag", "Al", "Au", "Cu", "Ir", "Rh"], "about": "DFT at 0 K in the DFT code, on the lowest form that a search with potentials found, but for any that was set aside. r²SCAN relaxed it, and PBEsol and RPBE are single points, scaled to their own bulk volumes. The parted faces keep the boundary's repeat, with no larger reconstruction, and may keep part of the boundary. This sort missed its lab check, of clean boundaries in metals. The median of three of our higher-energy boundaries stood for a polycrystal. The energies were measured hot, and ours are at 0 K. Works of separation are unchecked."}, {"for": ["Ni", "Pd", "Pt"], "about": "DFT at 0 K in the DFT code, on the lowest form that a search with potentials found, but for any that was set aside. The parted faces keep the boundary's repeat, with no larger reconstruction, and may keep part of the boundary. This sort missed its lab check, of clean boundaries in metals. The median of three of our higher-energy boundaries stood for a polycrystal. The energies were measured hot, and ours are at 0 K. Works of separation are unchecked."}], "members": [{"member": "Ag", "r²SCAN": 1.74, "PBEsol": 1.9, "RPBE": 1.0}, {"member": "Al", "r²SCAN": 1.68, "PBEsol": 1.85, "RPBE": 1.39}, {"member": "Au", "r²SCAN": 1.77, "PBEsol": 1.97, "RPBE": 1.03}, {"member": "Cu", "r²SCAN": 3.01, "PBEsol": 3.18, "RPBE": 2.12}, {"member": "Ir", "r²SCAN": 4.82, "PBEsol": 5.14, "RPBE": 3.95}, {"member": "Ni"}, {"member": "Pd"}, {"member": "Pt"}, {"member": "Rh", "r²SCAN": 4.12, "PBEsol": 4.48, "RPBE": 3.26}]}, {"quantity": "the excess volume, in Å³/Å²", "methods_and_checks": [{"for": ["Ag", "Al", "Au", "Cu", "Ir", "Rh"], "about": "DFT at 0 K in the DFT code, on the lowest form that a search with potentials found, but for any that was set aside. r²SCAN relaxed it, and PBEsol and RPBE are single points, scaled to their own bulk volumes. The parted faces keep the boundary's repeat, with no larger reconstruction, and may keep part of the boundary. This sort missed its lab check, of clean boundaries in metals. The median of three of our higher-energy boundaries stood for a polycrystal. The energies were measured hot, and ours are at 0 K. Works of separation are unchecked."}, {"for": ["Ni", "Pd", "Pt"], "about": "DFT at 0 K in the DFT code, on the lowest form that a search with potentials found, but for any that was set aside. The parted faces keep the boundary's repeat, with no larger reconstruction, and may keep part of the boundary. This sort missed its lab check, of clean boundaries in metals. The median of three of our higher-energy boundaries stood for a polycrystal. The energies were measured hot, and ours are at 0 K. Works of separation are unchecked."}], "members": [{"member": "Ag", "r²SCAN": 0.29}, {"member": "Al", "r²SCAN": 0.38}, {"member": "Au", "r²SCAN": 0.32}, {"member": "Cu", "r²SCAN": 0.25}, {"member": "Ir", "r²SCAN": 0.37}, {"member": "Ni"}, {"member": "Pd"}, {"member": "Pt"}, {"member": "Rh", "r²SCAN": 0.31}]}]}